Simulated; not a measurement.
{"formula": "PuOs2Si2", "space_group": "I4/mmm", "property": "electric field gradients and quadrupole couplings", "method": {"name": "r²SCAN", "program": "dft", "known_error": "These runs use the DFT code's usual PAW data, as the ground state did."}, "notes": ["The gradients are for atoms at rest. Vzz is the tensor's principal value of largest size. A coupling is the size of eQVzz/h, for the isotope's tabulated quadrupole moment Q (Stone, IAEA, INDC(NDS)-0833, 2021).", "Spin–orbit coupling is left out, which can move the gradients at and beside Pu and Os. In our tests it moved some heavy elements' by next to nothing, and Bi's in Bi₂Se₃ by over half.", "We haven't compared a gradient at Os with measurement, so the known error doesn't cover it.", "The gradients are those of the magnetic state, whose order, uneven filling of the orbitals or slight distortion can give a site a gradient or an asymmetry that the structure's symmetry forbids. Where it makes a site's atoms differ, the largest is given. An NQR line leaves out the hyperfine field of that order, which would split it.", "The remaining notes are on the crystal's structure and ground state.", "A partly filled 5f shell has several states in r²SCAN, and a calculation can end in one that is up to 0.1 eV per atom above the lowest, with another gap and another ranking of the magnetic orders. In our tests, r²SCAN's volumes for metals with moments on plutonium ran from 6% too small to 10% too large.", "The ground state's moments on plutonium are the spins alone, without the orbital moments that spin–orbit coupling brings. The real moments on plutonium, and their order, may be quite different, and in many such metals they vanish.", "DFT can miss strong correlation in the 5f bands of plutonium, so the real states at the Fermi level may be quite different.", "r²SCAN can give a metal moments that are too large, or that the real one lacks, and can choose the wrong order."], "caution": "Some of these results are doubtful; see the notes after them.", "structure": {"cell": {"a": 4.154, "c": 9.841}, "sites": [["Pu", "2a", 0, 0, 0], ["Os", "4d", 0, 0.5, 0.25], ["Si", "4e", 0, 0, 0.3699]], "relaxed_in": "r²SCAN", "starting_structure": "a calculated one from the Materials Project"}, "values": {"sites": {"Pu": {"Vzz_1e21_V_per_m2": null}, "Os": {"Vzz_1e21_V_per_m2": 14.6, "asymmetry": 0.0, "Vzz_axis": "along c", "isotope": "189Os", "quadrupole_coupling_size_MHz": 303, "highest_NQR_line_MHz": 152}, "Si": {"Vzz_1e21_V_per_m2": 2.08, "asymmetry": 0.0}}}, "ground_state": {"method": "r²SCAN", "program": "dft", "energy_above_hull_meV_per_atom": 0, "magnetic_order": "ferromagnetic"}, "notes_on_the_results": {"notes": ["In 10²¹ V/m², Vzz comes out as −34.3 (asymmetry 0.00) at Pu. That isn't given as a value, since the f shell may be partly filled, and this calculation can't be relied on for which of its orbitals are filled.", "By Löwdin's projections in the DFT code, Os's d orbitals hold 7.18 electrons, and dxy + dx²−y² − (dxz + dyz)/2 − dz² is −0.15, with z along the axis of Vzz. These counts move charge from anions to cations, so they compare only between sites with like neighbours, and to about 0.03 electron. A positive imbalance makes Vzz more positive, but uneven p orbitals, which aren't counted, often outweigh it.", "At Si, a coarser mesh of k-points may change the gradient by up to a quarter, or by 0.04 × 10²¹ V/m² where it is small."]}, "run_times": {"this_property": ["r²SCAN single point with electric field gradients, 3 runs (5 atoms, 4,800 k-points, spin-polarised): 85 to 91 s each on 4 vCPUs (Intel Xeon), summing to 4.4 min.", "r²SCAN single point with electric field gradients on a coarser k-mesh as a check, 3 runs (5 atoms, 2,025 k-points, spin-polarised): 50 s to 1.9 min each on 4 vCPUs (Intel Xeon), summing to 3.8 min.", "r²SCAN single point (5 atoms, 1,152 k-points, spin-polarised): 45 s on 4 vCPUs (Intel Xeon).", "Together these used 36 vCPU-minutes."]}}